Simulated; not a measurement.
{"formula": "TiCuSi2", "space_group": "P4/nmm", "property": "surface energy and work function", "of": {"face": "(1 1 2)", "termination": "Si, with Ti at 0.19 Å beneath it as cut"}, "method": {"name": "r²SCAN on a slab", "program": "dft", "known_error": "In our r²SCAN tests, work functions were 0.2 eV too low on average and up to 0.7 (37 faces of 16 crystals), and five elements' mean surface energies within 21% of measurement; compounds' are untested."}, "notes": ["The surface stress is rough: in our test on one face of a metal, it went from 0.8 to 1.9 N/m with the mesh and the thickness.", "The slab is bare and stoichiometric. A learned potential (PET-OMat) chose its cut and starting positions, from which r²SCAN relaxed it. A reconstruction may have been missed, and no other thickness was tried."], "values": {"surface_energy_J_per_m2": 1.77, "work_function_eV": 4.55, "tensile_surface_stress_averaged_over_directions_N_per_m": 2.1, "outer_atoms_move_out_from_slab_middle_A": {"Si": 0.02}}, "structure": {"origin_choice": 2, "cell": {"a": 3.572, "c": 8.518}, "sites": [["Ti", "2c", 0.25, 0.25, 0.2687], ["Cu", "2a", 0.75, 0.25, 0], ["Si", "2b", 0.75, 0.25, 0.5], ["Si", "2c", 0.25, 0.25, 0.8127]], "relaxed_in": "r²SCAN", "starting_structure": "a calculated one from the Alexandria database", "slab": {"atoms": 40, "thickness_A": 10.9, "surface_cell": {"a": 5.05, "b": 9.9, "gamma": 90.0}}}, "ground_state": {"method": "r²SCAN", "program": "dft", "energy_above_hull_meV_per_atom": 0, "magnetic_order": "none"}, "notes_on_the_results": {"notes": ["The cut breaks 16.0 Ti–Si (2.62 to 2.66 Å), 8.0 Cu–Si (2.39 Å), 8.0 Ti–Cu (2.90 Å), 4.0 Cu–Cu (2.53 Å) and 4.0 Si–Si (2.53 Å) bonds per nm², for the two new faces together."]}, "run_times": {"this_property": ["The learned potential PET-OMat, first guess at the structure, which DFT may not use (8 atoms): 10 s on 4 vCPUs (AMD EPYC).", "The learned potential PET-OMat, screening and relaxations of candidate slabs, 3 runs (at most 112 atoms): from 29 s (1 face) to 4.0 min (13 faces) on 16 vCPUs, summing to 5.0 min.", "r²SCAN relaxation in a fixed cell, 3 runs (cell with vacuum): from 34 s (16 atoms, 121 k-points, 6 steps) to 1.7 min (40 atoms, 32 k-points, 5 steps) on 16 vCPUs (Intel Xeon), summing to 3.0 min.", "r²SCAN single point, 2 runs (cell with vacuum): 14 s (24 atoms, 112 k-points) and 55 s (40 atoms, 66 k-points) on 16 vCPUs (AMD EPYC).", "r²SCAN single point, 4 runs: from 33 s (8 atoms, 2,048 k-points) to 2.1 min (8 atoms, 1,980 k-points) on 4 vCPUs (Intel Xeon), summing to 4.6 min.", "Together these used 2.8 vCPU-hours.", "These runs were for 3 cuts of its faces together."]}}